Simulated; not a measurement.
{"formula": "TiRuAs", "space_group": "Pnma", "property": "Mössbauer parameters", "of": {"nucleus": "99Ru"}, "method": {"name": "r²SCAN", "program": "dft", "known_error": "In our tests its isomer shifts missed 11 measured ones by 0.06 mm/s on average, of a range of 1.9."}, "notes": ["The parameters are for atoms at rest. Velocities are for the γ ray of 89.4 keV. The coupling is eQVzz, for the excited level's tabulated quadrupole moment Q of +231 mb (Stone, IAEA, INDC(NDS)-0833, 2021).", "The isomer shift is against Ru metal, from the density at the nucleus by a straight line that is fitted to the measured shifts of 11 sites. Four of those are complex ions, which we calculated in salts of our own choice. We haven't compared this nucleus's calculated couplings with measured ones."], "caution": "The crystal's structure or ground state is in some doubt; see the notes after the results.", "structure": {"cell": {"a": 6.273, "b": 3.916, "c": 7.301}, "sites": [["Ti", "4c", 0.028, 0.25, 0.1846], ["Ru", "4c", 0.1532, 0.25, 0.5578], ["As", "4c", 0.2623, 0.25, 0.8762]], "relaxed_in": "r²SCAN", "starting_structure": "a calculated one from the Open Quantum Materials Database"}, "values": {"sites": {"Ru": {"isomer_shift_mm_per_s": -0.44, "quadrupole_coupling_mm_per_s": 0.24, "Vzz_1e21_V_per_m2": 3.14, "asymmetry": 0.25, "Vzz_axis": "at 64° to its shortest bond (to As)"}}}, "ground_state": {"method": "r²SCAN", "program": "dft", "energy_above_hull_meV_per_atom": 36, "magnetic_order": "none"}, "notes_on_the_results": {"notes": ["By Löwdin's projections, Ru's d orbitals hold 7.54 electrons, and dxy + dx²−y² − (dxz + dyz)/2 − dz² is +0.07, with z along the axis of Vzz. These counts move charge from anions to cations, so they compare only between sites with like neighbours, and to about 0.03 electron. A positive imbalance makes Vzz more positive, but uneven p orbitals, which aren't counted, often outweigh it.", "The remaining notes are on the crystal's structure and ground state.", "Another structure of this formula, one from the Materials Project in space group Ima2, lies 16 meV per atom below the crystal."]}, "run_times": {"this_property": ["r²SCAN single point with electric field gradients (12 atoms, 1,008 k-points): 18 s on 16 vCPUs (Intel Xeon).", "r²SCAN single point with electric field gradients (12 atoms, 480 k-points): 24 s on 4 vCPUs (Intel Xeon).", "r²SCAN single point (12 atoms, 480 k-points): 40 s on 4 vCPUs (Intel Xeon).", "Together these used 9.1 vCPU-minutes."]}}